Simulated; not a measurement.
{"material": "amorphous Er₀.₆La₀.₄O₁.₅ on GaN", "family": "amorphous insulators on GaN and silicon carbide", "design": {"channel": "GaN", "host": "Er", "guest": "La", "share": 0.4, "nitrogen": 0}, "what": "one cell of amorphous Er₀.₆La₀.₄O₁.₅", "formula": "Er23La15O57", "method": "Quenched from the melt with the learned potential PET-MAD, which also gave the vibrations, and relaxed with its cell in r²SCAN (our DFT code). The gap with vibrations is from one snapshot, so its difference from the gap at rest is noisy. A gap is at Γ. It passes over one filled level for every 20 anions, and up to as many empty ones that are spread over fewer than ten atoms. The optical permittivity is from r²SCAN in VASP.", "check_against_measurements": {"summary": "Barriers for holes were compared with 18 photoemission values from three groups, mostly of simple oxides on GaN. A change of insulator within one group's values was 0.63 eV off, against 1.03 eV for predicting no change, but among the metal oxides alone it was hardly better than predicting no change. Barriers for electrons failed the same check (1.6 eV off, no better than no change), and oxynitrides, the interface's own dipole and the other properties are unchecked.", "properties": {"barrier for holes": {"bar": "missed, with an error in a change of 0.63 eV, where 0.5 was allowed and predicting no change gives 1.03", "least_change_taken_as_resolved": "0.65 eV"}}, "failed": {"barrier for electrons": "an error in a change of 1.63 eV, against a bar of 0.50 and 1.60 for predicting no change"}}, "known_limit": "Against 12 measured cases on GaN and SiC, ten of this method's conduction edges were within about 0.8 eV, as often high as low. MgO's was about 3 eV too low, and that of an oxide of Al and Ti 1.5 eV too high. So a change in the barrier for electrons between insulators was no better than predicting none. Where our DFT code holds a lanthanide's 4f shell in the core, it uses pslibrary's PAW files with an added f projector. That projector was set by agreement with VASP, so a repeat in VASP isn't wholly independent.", "caveats": ["The learned potential treated Er as Y. DFT has Er with its 4f shell in the core, so the edges leave out any 4f levels.", "By our own rule, a cell is partly crystallised if its cations' strongest Bragg peak is over half a perfect crystal's. Glassy ones have 0.15 to 0.4 of it, and some lie between.", "The hybrid's gaps of these glasses can miss those of real films by about 2 eV either way. Silica's is 9.9 eV against a measured 8.9 (Afanas'ev and Stesmans, 2000), and MgO's barriers on GaN are 2.3 eV for holes and 0.1 for electrons, against a measured 1.2 and 2.8 (Supardan and colleagues, 2019)."], "quench_ps": 13.8, "partly_crystallised": true, "density_g_cm3": 7.639, "optical_permittivity_zz": 3.999, "gap_ev": {"r2scan": 3.63, "hse06": 4.62, "dielectric_dependent_pbe0": 5.358, "dielectric_dependent_pbe0_with_vibrations": 5.779}, "cations": {"Er": {"anions_around": 6.087, "median_bond_angstrom": 2.238}, "La": {"anions_around": 6.467, "median_bond_angstrom": 2.444}}, "largest_force_left_ev_angstrom": 0.037, "structure_from_learned_potential": {"lattice_angstrom": [[11.541, 0.0, 0.0], [0.0, 11.541, 0.0], [0.0, 0.0, 11.541]], "sites_fractional": [["O", 0.8815, 0.0696, 0.445], ["Er", 0.5664, 0.3279, 0.6856], ["O", 0.8336, 0.6509, 0.7646], ["O", 0.2901, 0.9774, 0.0305], ["Er", 0.0194, 0.1335, 0.3329], ["O", 0.0222, 0.8204, 0.0507], ["O", 0.4144, 0.7672, 0.3845], ["O", 0.3389, 0.2694, 0.3441], ["O", 0.0627, 0.8844, 0.7655], ["O", 0.8026, 0.8481, 0.915], ["O", 0.4475, 0.4172, 0.8226], ["O", 0.539, 0.5557, 0.3078], ["O", 0.9299, 0.2738, 0.2324], ["Er", 0.0276, 0.6653, 0.1765], ["Er", 0.1334, 0.9498, 0.1381], ["Er", 0.8015, 0.2347, 0.8408], ["O", 0.5746, 0.7498, 0.655], ["La", 0.488, 0.6188, 0.7957], ["O", 0.3518, 0.623, 0.9754], ["O", 0.1524, 0.1387, 0.7097], ["Er", 0.1924, 0.0013, 0.8484], ["Er", 0.7452, 0.2538, 0.1704], ["Er", 0.7209, 0.1052, 0.5418], ["La", 0.3569, 0.639, 0.2339], ["O", 0.9944, 0.521, 0.3376], ["La", 0.7434, 0.8396, 0.7149], ["O", 0.327, 0.9379, 0.5705], ["O", 0.9545, 0.9888, 0.2219], ["O", 0.1949, 0.4001, 0.715], ["O", 0.4902, 0.7864, 0.1371], ["La", 0.5402, 0.3651, 0.3747], ["Er", 0.9787, 0.7456, 0.8797], ["O", 0.7344, 0.4043, 0.2946], ["Er", 0.3249, 0.4672, 0.5905], ["O", 0.3047, 0.8428, 0.8125], ["O", 0.9226, 0.4439, 0.5878], ["Er", 0.8882, 0.3837, 0.4068], ["La", 0.8148, 0.5165, 0.9454], ["O", 0.7114, 0.9182, 0.1522], ["O", 0.1923, 0.7868, 0.2343], ["O", 0.345, 0.6397, 0.6527], ["O", 0.2987, 0.5107, 0.4086], ["La", 0.5467, 0.0683, 0.9238], ["La", 0.9569, 0.6722, 0.4894], ["O", 0.813, 0.1429, 0.0128], ["O", 0.7205, 0.4037, 0.7799], ["La", 0.5265, 0.4026, 0.0161], ["Er", 0.5354, 0.902, 0.2908], ["La", 0.3051, 0.1329, 0.5004], ["O", 0.62, 0.1945, 0.8089], ["O", 0.5528, 0.2689, 0.1959], ["La", 0.1695, 0.4006, 0.3118], ["O", 0.3689, 0.0095, 0.3152], ["Er", 0.811, 0.9089, 0.3426], ["La", 0.009, 0.9997, 0.599], ["O", 0.1402, 0.0295, 0.4395], ["Er", 0.872, 0.9662, 0.0495], ["O", 0.9633, 0.3351, 0.8626], ["Er", 0.3739, 0.812, 0.9873], ["Er", 0.4549, 0.9118, 0.6995], ["O", 0.186, 0.539, 0.1656], ["O", 0.1078, 0.6408, 0.7922], ["Er", 0.66, 0.7683, 0.0344], ["O", 0.6515, 0.022, 0.386], ["Er", 0.7347, 0.6078, 0.2831], ["La", 0.0355, 0.2369, 0.0387], ["Er", 0.7648, 0.5213, 0.646], ["Er", 0.2003, 0.7542, 0.6842], ["Er", 0.0333, 0.3075, 0.6735], ["O", 0.8787, 0.1538, 0.682], ["O", 0.6155, 0.5873, 0.9504], ["O", 0.0016, 0.5853, 0.0004], ["O", 0.7894, 0.6445, 0.1073], ["Er", 0.5493, 0.6683, 0.481], ["O", 0.6252, 0.9959, 0.6712], ["O", 0.3963, 0.2844, 0.6067], ["La", 0.1791, 0.5155, 0.9324], ["O", 0.3888, 0.0653, 0.8012], ["O", 0.9031, 0.7381, 0.3126], ["O", 0.7565, 0.5877, 0.4725], ["O", 0.1176, 0.7857, 0.5171], ["Er", 0.251, 0.8674, 0.4062], ["O", 0.8613, 0.8544, 0.5489], ["O", 0.1546, 0.1481, 0.1918], ["O", 0.0551, 0.0494, 0.9797], ["O", 0.5422, 0.5021, 0.596], ["La", 0.3117, 0.258, 0.8172], ["O", 0.6677, 0.2848, 0.5232], ["O", 0.6582, 0.7732, 0.359], ["La", 0.3568, 0.1596, 0.1759], ["O", 0.0611, 0.2846, 0.4594], ["O", 0.4407, 0.2198, 0.9892], ["O", 0.7176, 0.3589, 0.0218], ["O", 0.2081, 0.3168, 0.9842], ["O", 0.5369, 0.8487, 0.8916]]}, "structure_after_r2scan": {"lattice_angstrom": [[11.457, 0.143, 0.294], [0.143, 11.954, -0.052], [0.294, -0.052, 10.87]], "sites_fractional": [["O", 0.8697, 0.0659, 0.4559], ["Er", 0.5593, 0.3355, 0.6754], ["O", 0.8834, 0.6484, 0.7273], ["O", 0.289, 0.9911, 0.0194], ["Er", 0.0076, 0.1361, 0.3417], ["O", 0.0239, 0.8301, 0.0436], ["O", 0.4058, 0.7726, 0.3868], ["O", 0.327, 0.2559, 0.3425], ["O", 0.0833, 0.8778, 0.7579], ["O", 0.8159, 0.8472, 0.9105], ["O", 0.4108, 0.4316, 0.8127], ["O", 0.5368, 0.5605, 0.3123], ["O", 0.924, 0.2699, 0.235], ["Er", 0.0474, 0.6916, 0.1728], ["Er", 0.124, 0.9625, 0.1285], ["Er", 0.7923, 0.2547, 0.8439], ["O", 0.559, 0.7556, 0.6518], ["La", 0.4797, 0.626, 0.801], ["O", 0.3699, 0.6336, 0.9959], ["O", 0.1573, 0.1406, 0.7071], ["Er", 0.2061, 0.9968, 0.8323], ["Er", 0.7395, 0.2628, 0.1811], ["Er", 0.7087, 0.1056, 0.5639], ["La", 0.3634, 0.6399, 0.2299], ["O", 0.009, 0.507, 0.3686], ["La", 0.7375, 0.8109, 0.717], ["O", 0.31, 0.9287, 0.5792], ["O", 0.9463, 0.9947, 0.2221], ["O", 0.1741, 0.3939, 0.7243], ["O", 0.497, 0.7881, 0.1418], ["La", 0.5149, 0.3709, 0.3777], ["Er", 0.9956, 0.7459, 0.867], ["O", 0.7306, 0.4089, 0.3001], ["Er", 0.3075, 0.4657, 0.6105], ["O", 0.3237, 0.8345, 0.8135], ["O", 0.8647, 0.3875, 0.6267], ["Er", 0.8766, 0.3916, 0.4227], ["La", 0.8261, 0.5235, 0.948], ["O", 0.7155, 0.9072, 0.1612], ["O", 0.2095, 0.8053, 0.2039], ["O", 0.3604, 0.6359, 0.6277], ["O", 0.3108, 0.4867, 0.4113], ["La", 0.5746, 0.0666, 0.8931], ["La", 0.966, 0.6708, 0.5002], ["O", 0.7771, 0.1337, 0.0019], ["O", 0.6734, 0.4125, 0.8121], ["La", 0.5356, 0.3917, 0.0015], ["Er", 0.5421, 0.8912, 0.3044], ["La", 0.296, 0.131, 0.509], ["O", 0.6419, 0.1925, 0.7538], ["O", 0.5463, 0.2822, 0.1854], ["La", 0.1682, 0.3986, 0.3076], ["O", 0.3802, 0.0095, 0.3125], ["Er", 0.8111, 0.9027, 0.3571], ["La", 0.9967, 0.9999, 0.6121], ["O", 0.1327, 0.0299, 0.4397], ["Er", 0.866, 0.9713, 0.0449], ["O", 0.9557, 0.3387, 0.8752], ["Er", 0.3736, 0.8271, 0.0049], ["Er", 0.4585, 0.9121, 0.6925], ["O", 0.1878, 0.5547, 0.1677], ["O", 0.1465, 0.6475, 0.7934], ["Er", 0.663, 0.776, 0.0292], ["O", 0.6463, 0.9959, 0.4201], ["Er", 0.7294, 0.6052, 0.2966], ["La", 0.0335, 0.2347, 0.0387], ["Er", 0.7508, 0.5264, 0.667], ["Er", 0.2238, 0.7618, 0.6657], ["Er", 0.0238, 0.2935, 0.675], ["O", 0.8903, 0.1518, 0.7014], ["O", 0.6699, 0.6462, 0.8584], ["O", 0.0034, 0.6024, 0.0035], ["O", 0.7433, 0.6276, 0.102], ["Er", 0.5166, 0.6627, 0.4895], ["O", 0.6349, 0.9818, 0.6975], ["O", 0.3889, 0.2967, 0.6024], ["La", 0.1925, 0.5192, 0.9426], ["O", 0.3895, 0.0697, 0.778], ["O", 0.9034, 0.7307, 0.3041], ["O", 0.7915, 0.5622, 0.4804], ["O", 0.1399, 0.7646, 0.4927], ["Er", 0.2502, 0.8795, 0.3921], ["O", 0.8701, 0.851, 0.5485], ["O", 0.1487, 0.1398, 0.193], ["O", 0.0539, 0.0515, 0.9679], ["O", 0.5633, 0.5033, 0.5953], ["La", 0.3048, 0.2557, 0.8198], ["O", 0.6366, 0.2637, 0.5042], ["O", 0.6545, 0.7595, 0.3815], ["La", 0.3554, 0.1536, 0.1668], ["O", 0.0499, 0.281, 0.4667], ["O", 0.46, 0.226, 0.9627], ["O", 0.7358, 0.362, 0.0275], ["O", 0.2115, 0.3232, 0.015], ["O", 0.5374, 0.867, 0.9032]]}, "run_times": ["r²SCAN and HSE06 on the channel's crystal in our DFT code (4 atoms): 11 s on 16 vCPUs (Intel Xeon).", "melt, quench and vibrations of the glass with PET-MAD, 6 runs (95 atoms): 1,516 to 1,742 s each on 4 vCPUs (AMD EPYC).", "r²SCAN relaxation of the glass in our DFT code, 6 runs (95 atoms): 236 to 958 s each on 16 vCPUs (Intel Xeon).", "levels of the glass in our DFT code, once with HSE06 and twice with dielectric-dependent PBE0, 6 runs (95 atoms): 348 to 632 s each on 16 vCPUs (Intel Xeon).", "melt and quench of the insulator on the channel with PET-MAD, 10 runs (277 atoms): 1,313 to 5,399 s each on 16 vCPUs (AMD EPYC).", "r²SCAN relaxation of the stack in our DFT code, 10 runs (367 atoms): 609 to 1,323 s each on 16 vCPUs (Intel Xeon)."]}